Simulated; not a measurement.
{"formula": "MgRhGe4", "space_group": "I4/mcm", "property": "optical response and colour of a metal", "method": {"name": "r²SCAN", "program": "dft", "known_error": "In our tests on 21 metals, its reflectance near 633 nm missed the measured one by 4 percentage points in the median, but by 19 to 28 in copper, TiN and AuAl₂, and in an earlier test by 38 in VN."}, "notes": ["The spectrum is that of independent particles, without local fields or spin–orbit coupling. The free electrons' damping isn't calculated, but taken as 0.1 eV. The transitions between bands are smeared by 0.1 eV, and their lifetimes, which would smooth peaks and dips, are left out.", "A reflectance is a flat surface's at normal incidence, and the colour is that of its mirror reflection in daylight. They and ε are means over polarisations. The film is free-standing and has that mean ε, and the sunlight is AM1.5G. The sphere is far smaller than the wavelength, and a value for a range is a mean over photon energy.", "The lowest plasmon is taken as the first energy at which ε₁ rises through zero with an ε₂ under 2, or under 5 if that zero is sharp. The strongest peak of energy loss can lie far higher. Over 8 eV ε₁ often grazes zero, so the plasmon can be many eV wide, and another zero could have counted. Its energy hasn't been tested against measurement."], "values": {"unscreened_plasma_energy_of_free_electrons_eV": 3.84, "least_unscreened_plasma_energy_over_polarisations_eV": 3.12, "polarisation_of_plasmon_and_onset": "along c", "lowest_plasmon_eV": 17.58, "interband_onset_eV": null, "reflectance_percent": {"450 nm": 57, "550 nm": 55, "633 nm": 58, "650 nm": 58}, "permittivity_at_633_nm": {"ε1": 3.6, "ε2": 23}, "interband_ε2": {"0.5 eV": 75, "0.75 eV": 41, "1 eV": 33, "1.25 eV": 30, "1.5 eV": 27, "2 eV": 23, "3 eV": 19, "5 eV": 11}, "colour_CIELAB": {"L*": 80, "a*": 2, "b*": -1, "C*": 2}, "sunlight_absorbed_by_an_opaque_piece_percent": 40, "daylight_through_a_10_nm_film_percent": 19, "width_of_hyperbolic_range_eV": 0.0, "absorption_of_a_small_sphere_in_water_um2_per_um3": {"400 to 700 nm": 11, "700 to 1350 nm": 3.7}, "mean_interband_ε2_from_800_to_2500_nm": 37}, "structure": {"cell": {"a": 6.177, "c": 11.105}, "sites": [["Mg", "4c", 0, 0, 0], ["Rh", "4a", 0, 0, 0.25], ["Ge", "16l", 0.1473, 0.6473, 0.147]], "relaxed_in": "r²SCAN", "starting_structure": "a calculated one from the Alexandria database"}, "ground_state": {"method": "r²SCAN", "program": "dft", "energy_above_hull_meV_per_atom": 161, "magnetic_order": "none"}, "notes_on_the_results": {"notes": ["The free electrons' plasma energy is 3.84 eV (3.1 across c and 5.0 along c). The plasmon is given for light polarised along c, where the crystal conducts best. With the transitions between bands, the lowest plasmon lies at 17.58 eV, where that polarisation's ε₁ rises through zero and ε₂, with the free electrons' part, is 0.38.", "For light polarised along c, the ε₂ of the transitions between bands is already over 1 at 0.3 eV, the lowest energy that is looked at, so no onset is given. A clear window, in which it stays under 1 just above the plasmon, is looked for only where the plasmon lies under 5 eV.", "At 633 nm, by axis, ε is 11 + 27i across c and −11 + 17i along c. Depending on the polarisation, it reflects 54% across c and 66% along c, a contrast of 12 points.", "The absorption of a small sphere of it in water has no strong, clear peak between 0.5 and 5 eV, but rises to 46 μm² per μm³ by 5 eV. The sphere's plasmon needs ε₁ near −3.5 and a small ε₂.", "From 0.64 eV to 2.83 eV, ε₁ is negative for one polarisation and positive for another, and that is the widest of several such stretches. But to count as hyperbolic it has to be larger in size than ε₂ in both, and no such range is 0.05 eV wide. Within that stretch it comes nearest at 1.16 eV, where ε is 18 + 29i across c and −36 + 34i along c."]}, "run_times": {"this_property": ["r²SCAN single point with independent-particle optics (12 atoms, 288 k-points, 144-point k-mesh for the optics, 158 bands, k·p interpolation between the k-points): 1.8 min on 4 vCPUs (Intel Xeon)."]}}